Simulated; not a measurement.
{"formula": "ZnGa8Al6", "space_group": "P-3", "property": "plasma frequency and Fermi velocity", "method": {"name": "r²SCAN", "program": "The DFT code and BoltzTraP2 26.3.1", "known_error": "In our tests on 28 metals, its plasma frequencies missed the measured ones by 13% in the median and were mostly too high, most of all in the magnets Fe and FeSn, at 1.7 and 2.6 times the measured."}, "notes": ["BoltzTraP2 interpolated the bands from 10690 irreducible k-points. The sums over the Fermi surface are at 300 K, without spin–orbit coupling. The plasma frequency is Drude's, unscreened. All electrons are taken to have one mean free path λ, which isn't calculated. Correlations that make electrons heavier are left out."], "structure": {"cell": {"a": 7.002, "c": 6.37}, "sites": [["Zn", "1a", 0, 0, 0], ["Ga", "2d", "1/3", "2/3", 0.0946], ["Ga", "6g", 0.0253, 0.3454, 0.3965], ["Al", "6g", 0.047, 0.3611, 0.8261]], "relaxed_in": "r²SCAN", "starting_structure": "a calculated one from the Alexandria database"}, "values": {"plasma_frequency_eV": 6.54, "rms_fermi_velocity_1e5_m_per_s": 9.69, "resistivity_times_mean_free_path_1e-16_ohm_m2": 11.9, "lowest_plasma_frequency_eV": 5.86, "highest_plasma_frequency_eV": 7.72, "resistivity_times_mean_free_path_along_best_axis_1e-16_ohm_m2": 8.99, "resistivity_times_mean_free_path_along_worst_axis_1e-16_ohm_m2": 14.1}, "ground_state": {"method": "r²SCAN", "program": "dft", "energy_above_hull_meV_per_atom": 126, "magnetic_order": "none"}, "notes_on_the_results": {"notes": ["The plasma frequency is 5.86 eV in the ab plane and 7.72 along c, with a root mean square of 6.54. On their own k-mesh, these sums have 0.31 states per eV and atom at the Fermi level.", "The resistivity times λ is 14.1 × 10⁻¹⁶ Ω m² in the ab plane and 8.99 along c, with a harmonic mean of 11.9."]}, "run_times": {"this_property": ["r²SCAN single point with band energies, 17 runs (15 atoms, 180 k-points): from 11 s (bands at 58 k-points) to 80 s (bands at 1,838 k-points) on 16 vCPUs (AMD EPYC), summing to 12 min.", "BoltzTraP2, band interpolation and Boltzmann transport, 4 runs (15 atoms, 10 bands): from 13 s (155 irreducible k-points) to 26 s (1,271 irreducible k-points) on 4 vCPUs (Intel Xeon), summing to 70 s.", "BoltzTraP2, band interpolation and Boltzmann transport, 2 runs (15 atoms, 10 bands): 94 s (3,676 irreducible k-points) and 9.7 min (10,690 irreducible k-points) on 32 vCPUs (AMD EPYC).", "Together these used 9.3 vCPU-hours."]}}